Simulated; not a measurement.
{"material": "amorphous C₆₃Si₂₁N₁₆ at 2.196 g/cm³", "nominal_atomic_percent": {"C": 63.0, "N": 16.0, "Si": 21.0}, "how_its_cells_were_made": "Learned potentials (NEPs) cooled 6 melts of about 100 atoms (starting temperature 3800 to 4400 K) at 33 to 150 K/ps, at the stated density. Of several coolings of each, the amorphous one of lowest energy was annealed by the learned potential PET-MAD. The amorphous ones were 4 from NEP89. VASP, in r²SCAN+rVV10 without spin, then relaxed each glass's atoms at 0 K. Springs hindered gas molecules from forming while it was hot. The density is an input. So fast a quench leaves far more dangling bonds than a real film has, and the composition may really crystallise or unmix.", "cells": 4, "density": {"method": "It's an input.", "g_per_cm3": 2.2}, "pressure": {"method": "The static pressure at that density, in r²SCAN+rVV10 by our DFT code.", "known_error": "It was within 1.5 GPa of VASP's in 19 films. It depends on the quench, and isn't a prediction of a deposited film's stress.", "gpa": -3.6}, "thermal_conductivity": {"method": "Calculated by the harmonic theory of Allen and Feldman, in r²SCAN+rVV10 without spin, by our plane-wave PAW DFT code. That relaxed each cell's atoms again at its volume, to 0.003 eV/Å, and found its force constants by perturbation theory, at 500 eV and the k-point (¼, ¼, ¼). They were interpolated to 4×4×4 wavevectors. The long-ranged forces of the Born charges are left out in every cell, where the filled and empty levels at that k-point, which may be a defect's, lie within 0.5 eV, and the levels there are smeared by 0.05 eV. A mode's diffusivity sums its couplings to the others by the heat flux, and we gave that sum's delta function a Gaussian's standard deviation of 2.1 meV, which is four spacings of the lower half of the modes. The modes have Bose–Einstein statistics, and the structure is frozen at every temperature. Anharmonicity, the long free paths of sound waves, any electrons' heat and a film's interfaces are left out.", "known_error": "It failed its check, and can read far too low. For 17 films of silicon nitride, silicon and carbon at room temperature, it gave a median 0.7 of the measured value, and 0.4 to 1.0 for eight in ten. It told them apart no better than one constant does. Hydrogenated silicon came out at a third of the measured value, and a bulk diamond-like carbon at under a tenth. Three carbon films read 0.8 to 1.5 at room temperature, and 0.4 to 0.9 at 100 K.", "numerical_tests": "In tests on ten networks' cells, more k-points moved the value at 300 K by 1% or less, and the Born charges' forces by up to 3%. Twice the atoms raised silicon's by 11%. VASP's force constants, with our own sum, agreed within about 1% in one cell.", "cautions": ["Some of these results are doubtful; see the notes after them."], "at_300_k_w_per_m_k": 1.17, "its_standard_error_over_the_cells": 0.07, "by_cell_at_300_k_w_per_m_k": {"1": 1.08, "2": 1.31, "3": 1.02, "4": 1.24}, "thermal_diffusivity_at_300_k_mm2_per_s": 0.685, "by_temperature_w_per_m_k": {"100 K": 0.402, "150 K": 0.66, "200 K": 0.872, "250 K": 1.04, "300 K": 1.17, "400 K": 1.34, "500 K": 1.45, "600 K": 1.52}, "notes_on_the_results": {"cautions": ["In every cell, halving or doubling the Gaussian changes the value at 100 K by 10 to 16%."]}}, "minimum_thermal_conductivity": {"method": "Cahill and Pohl's formula, for comparison, with the speeds of sound from Voigt's averages of VASP's r²SCAN+rVV10 elastic constants. For those a learned potential proposed how the ions follow a strain.", "known_error": "For 17 films, the value at 300 K was a median 0.75 of the measured one, and 0.55 to 1.5 for eight in ten. It told them apart no better than one constant does.", "longitudinal_and_transverse_speeds_km_per_s": [9.79, 5.77], "at_300_k_w_per_m_k": 1.5, "at_high_temperature_w_per_m_k": 2.3}, "thermodynamics": {"method": "Our harmonic sums over the same r²SCAN+rVV10 modes of our DFT code, at constant volume.", "known_error": "They weren't checked against measurements. They leave out anharmonicity, expansion, the glass transition and the configurational entropy.", "heat_capacity_j_per_g_k": {"100 K": 0.181, "150 K": 0.344, "200 K": 0.503, "250 K": 0.648, "300 K": 0.775, "400 K": 0.977, "500 K": 1.12, "600 K": 1.22}, "vibrational_entropy_at_300_k_j_per_k_and_mole_of_atoms": 8.93, "zero_point_energy_mev_per_atom": 132.0}, "vibrations": {"method": "Our sums over the same harmonic r²SCAN+rVV10 modes and Allen–Feldman diffusivities of our DFT code, with the cells pooled. A participation ratio is 1 where all atoms share a mode's energy equally.", "known_error": "They weren't checked against measurements. In four cells of various glasses, VASP's wavenumbers agreed within about 5 cm⁻¹ (root mean square). So small a cell describes the lowest band poorly, and overstates a localised mode's participation ratio.", "columns": ["per cent of the modes", "their mean diffusivity in mm²/s", "per cent of the conductivity at 300 K", "their mean participation ratio at Γ"], "by_wavenumber_per_cm": {"0 to 200": [7.4, 1.213, 25.9, 0.37], "200 to 400": [19.5, 0.8, 39.3, 0.41], "400 to 600": [19.6, 0.578, 21.7, 0.42], "600 to 800": [17.9, 0.402, 9.3, 0.36], "800 to 1000": [12.7, 0.284, 2.9, 0.21], "1000 to 1200": [8.0, 0.188, 0.7, 0.16], "1200 to 1400": [7.9, 0.096, 0.2, 0.15], "1400 to 1600": [5.1, 0.082, 0.1, 0.12], "1600 to 1800": [0.4, 0.01, 0.0, 0.04], "1800 to 2000": [0.4, 0.0, 0.0, 0.02], "2000 to 2200": [1.0, 0.006, 0.0, 0.03]}}, "notes_on_the_results": {"remarks": ["2 of the 6 melts ended with crystallites or stacked layers, and are left out."]}, "run_times": ["r²SCAN+rVV10 relaxation, perturbation theory and Allen–Feldman sums in our DFT code, 4 runs (100 atoms): 392 to 441 s each on 16 vCPUs (AMD EPYC)."]}